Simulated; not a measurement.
{"formula": "C17H16Cl2N2", "space_group": "P-1", "property": "band gap", "method": {"name": "HSE06, without phonons or spin–orbit coupling, but for the values that name the coupling", "program": "dft", "known_error": ""}, "notes": ["HSE06's band edges were sought on its k-mesh, at points where the ground state's bands lie at or near their edges, and where its own levels pointed to a narrower gap. So a place that symmetry doesn't fix is usually taken from those bands, and is only rough.", "Coordinates of k are in the reciprocal axes of the conventional cell."], "structure": {"cell": {"a": 7.412, "b": 9.137, "c": 11.779, "alpha": 81.77, "beta": 71.97, "gamma": 82.69}, "sites": [["C", "2i", -0.0134, 0.172, 0.3658], ["C", "2i", 0.0626, 0.7246, 0.5511], ["C", "2i", 0.063, 0.2913, 0.5113], ["C", "2i", 0.0763, 0.7194, 0.1331], ["C", "2i", 0.1194, 0.8643, 0.0906], ["C", "2i", 0.1619, 0.0893, 0.34], ["C", "2i", 0.1837, 0.6061, 0.0684], ["C", "2i", 0.2397, 0.2074, 0.4886], ["C", "2i", 0.2669, 0.8969, 0.9857], ["C", "2i", 0.2884, 0.1095, 0.4007], ["C", "2i", 0.3006, 0.0524, 0.945], ["C", "2i", 0.3333, 0.6347, 0.9643], ["C", "2i", 0.3748, 0.78, 0.9236], ["C", "2i", 0.3778, 0.2214, 0.5512], ["C", "2i", 0.4391, 0.2544, 0.8224], ["C", "2i", 0.4542, 0.5323, 0.3326], ["C", "2i", 0.497, 0.307, 0.6885], ["H", "2i", 0.0405, 0.3047, 0.7863], ["H", "2i", 0.0269, 0.3708, 0.5767], ["H", "2i", 0.0348, 0.9543, 0.1391], ["H", "2i", 0.1967, 0.6567, 0.5376], ["H", "2i", 0.2018, 0.0122, 0.2726], ["H", "2i", 0.212, 0.1317, 1.0062], ["H", "2i", 0.3086, 0.3196, 0.8691], ["H", "2i", 0.3408, 0.5201, 0.2942], ["H", "2i", 0.4158, 0.5439, 0.9166], ["H", "2i", 0.3763, 0.7649, 0.3546], ["H", "2i", 0.428, 0.0485, 0.378], ["H", "2i", 0.4066, 0.4947, 0.4284], ["H", "2i", 0.4204, 0.5406, 0.7082], ["H", "2i", 0.4914, 0.8041, 0.8431], ["H", "2i", 0.4466, 0.7229, 0.1435], ["H", "2i", 0.5185, 0.1619, 0.5158], ["N", "2i", 0.3426, 0.2982, 0.6388], ["N", "2i", 0.4205, 0.0961, 0.8463], ["Cl", "2i", 0.1293, 0.4246, 0.1202], ["Cl", "2i", 0.1735, 0.8494, 0.7101]], "relaxed_in": "r²SCAN+rVV10", "starting_structure": "a measured one from the Crystallography Open Database"}, "values": {"band_gap_eV": 3.99, "gap_type": "indirect", "valence_top_at": "zone-boundary point k = (0.5, 0.5, 0.5)", "conduction_bottom_at": "near k = (−0.07, 0.29, 0.5)", "least_direct_gap_eV": 4.06, "least_direct_gap_at": "near k = (−0.19, 0.27, 0.27)", "band_gap_with_spin_orbit_eV": 3.99}, "ground_state": {"method": "r²SCAN+rVV10", "program": "dft", "energy_above_hull_meV_per_atom": 267, "band_gap_eV": 3.21, "magnetic_order": "none"}, "notes_on_the_results": {"notes": ["Spin–orbit coupling doesn't change the gap in r²SCAN on this structure, and so is taken not to change HSE06's.", "The remaining notes are on the crystal's structure and ground state.", "Its volume ends 7% smaller than in the measured structure from which it began. The calculation leaves out thermal and zero-point expansion."]}, "run_times": {"this_property": ["HSE06 single point with band energies (74 atoms, 8 k-points, bands at 6 k-points): 49 s on 32 vCPUs (Intel Xeon).", "r²SCAN single point, 2 runs (74 atoms): 10 s (12 k-points) and 40 s (60 k-points) on 16 vCPUs (Intel Xeon).", "r²SCAN single point with band energies, 3 runs (74 atoms, 12 k-points): from 18 s (bands at 95 k-points) to 53 s (bands at 68 k-points) on 16 vCPUs, summing to 1.9 min.", "r²SCAN+SOC single point with band energies (74 atoms, 12 k-points, with a search for the band edges over many further k-points): 47 s on 16 vCPUs (Intel Xeon).", "Together these used 82 vCPU-minutes.", "Of these, the runs added for a study of the band edges with spin–orbit coupling (methods run: r²SCAN, r²SCAN+SOC) used 56 vCPU-minutes.", "A calculation may also rest on runs that weren't added for it."]}}